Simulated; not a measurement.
{"formula": "KHgAuSe2", "space_group": "P2/c", "property": "spin–orbit splittings at the band edges", "method": {"name": "r²SCAN with spin–orbit coupling", "program": "dft", "known_error": "In our tests on 11 semiconductors with no atom heavier than tellurium, r²SCAN's split-off energies were typically 5% under the measured ones (in Carrier and Wei, arXiv:cond-mat/0403409), while its gaps are usually too narrow, and its spin splittings have had only one test against measurement (Sakano et al., arXiv:1205.3005)."}, "notes": ["The bands, and so the gap, were made self-consistent with spin–orbit coupling, with no atom moved.", "The crystal has an inversion, which with time reversal keeps every level twofold, so no band's spins are split.", "Coordinates of k are in the reciprocal axes of the conventional cell.", "The remaining notes are on the crystal's structure and ground state.", "The gap in r²SCAN+rVV10 is typically 20 to 30% too narrow, by our tests."], "structure": {"cell": {"a": 6.861, "b": 5.669, "c": 7.539, "beta": 105.8}, "sites": [["K", "2e", 0, 0.3069, 0.25], ["Hg", "2f", 0.5, 0.0157, 0.25], ["Au", "2b", 0.5, 0.5, 0], ["Se", "4g", 0.2462, 0.1919, 0.9417]], "relaxed_in": "r²SCAN+rVV10", "starting_structure": "a calculated one from the Alexandria database"}, "values": {"r²SCAN_gap_without_the_coupling_eV": 1.51, "r²SCAN_gap_with_the_coupling_eV": 1.48, "valence_top_at": "zone-boundary point k = (0.5, 0.5, 0)", "conduction_bottom_at": "near k = (0, 0.08, 0)", "valence_spin_splitting_meV": 0, "valence_spin_splitting_coefficient_α_eV_Å": 0, "conduction_spin_splitting_meV": 0, "conduction_spin_splitting_coefficient_α_eV_Å": 0}, "ground_state": {"method": "r²SCAN+rVV10", "program": "dft", "energy_above_hull_meV_per_atom": 31, "magnetic_order": "none"}, "notes_on_the_results": {"notes": ["Without the coupling, neither edge is a threefold level that lies clear of the other bands, so no split-off energy is given."]}, "run_times": {"this_property": ["r²SCAN single point, 2 runs (10 atoms): 5 s (36 k-points) and 10 s (150 k-points) on 4 vCPUs (AMD EPYC).", "r²SCAN single point with band energies (10 atoms, 36 k-points, bands at 99 k-points): 9 s on 16 vCPUs (AMD EPYC).", "r²SCAN single point with band energies, 2 runs (10 atoms, 36 k-points): 9 s (bands at 29 k-points) and 11 s (bands at 49 k-points) on 4 vCPUs (AMD EPYC).", "r²SCAN+SOC single point with band energies (10 atoms, 36 k-points, with a search for the band edges over many further k-points): 9 s on 16 vCPUs (AMD EPYC).", "Together these used 7.1 vCPU-minutes."]}}